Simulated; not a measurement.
{"molecule": "Ru(C6H6)(chd)", "what": "How (benzene)(1,3-cyclohexadiene)ruthenium ionises, takes up an electron and breaks into ions, in the gas", "formula": "C12H14Ru", "ligands": {"C6H6": "benzene", "chd": "1,3-cyclohexadiene"}, "about": "Each species is calculated as one molecule in vacuum, in its lowest form found. Molecules are chosen to fill series, and some have never been made.", "series": ["The ions of Ru(chd)L (L neutral), in the gas", "The ions of Ru(C6H6)L (L neutral), in the gas", "Ions by the loss of L from Ru(chd)L (L neutral), in the gas", "Ions by the loss of C6H6 from Ru(C6H6)L (L neutral), in the gas", "Ions by the loss of chd from Ru(chd)L (L neutral), in the gas", "Ions by the loss of L from Ru(C6H6)L (L neutral), in the gas"], "method": {"program": "PySCF 2.15.1, with density fitting. Our own code converges most of its orbitals, by direct minimisation, moves the atoms, and does some of its sums in a faster order.", "structures": "Relaxed in ωB97X-D3(BJ) and def2-TZVP (def2-SVP on C and H past 12 atoms), with core potentials beyond Kr, and with diffuse s and p functions for an anion. Differences of its forces gave the harmonic vibrations. Hirshfeld's charges and spins rest on spherical, spin-restricted Hartree–Fock atoms in their ground configurations, with fractional fillings.", "search": "A neutral's shapes, conformers and spins were searched with the learned potential OrbMol-v2, and then with DFT. Each ion was relaxed in its likely spins, first in def2-SVP, from the neutral's structure, from forms that the potential proposed and, with up to 8 atoms, from stretched and bent ones. It's the lowest form that any start reached, even if its bonds changed. Other isomers weren't searched for, and may lie lower.", "energies": "Differences of single points on those structures, with all electrons and scalar relativity (X2C), in x2c-TZVPPall with diffuse s, p and d functions (on H, x2c-TZVPall with a diffuse s). Each electronic state is the lowest found in ωB97X-D3(BJ), and the other methods start from it. Open shells are unrestricted, and so is a singlet where that was found to lower it. The main method is ωB97M-V, whose VV10 term is added after convergence, and B2GP-PLYP is a double hybrid. Each species has the spin that is lowest in ωB97M-V, unless all three other functionals put another lower. PBE0, and r²SCAN more so, tend to spread a hole or an extra electron too widely, which makes such ions too stable. An anion counts only if it holds its electron, in ωB97M-V and at its own structure, since the energy of one that doesn't depends on the basis.", "shared_terms": "Every method's value includes the same spin–orbit shift, from two-component X2C with Boettger's screening, in a split-valence basis, with 30% exact and 70% non-collinear Slater exchange, whose spin part is scaled where a transition metal's spin would otherwise change. In tests that scaling itself lowered a state by up to 0.14 eV (2% of an ionisation energy), and which states had it isn't recorded. The shift can also miss much of a degenerate level's lowering, which matters most in small radicals of heavy metals. Adiabatic values and thresholds are for 0 K, with the same unscaled zero-point energies. Vertical ones have none. An affinity is positive where the anion lies below the neutral.", "neutrals_whose_search_was_refined_in_PBE0-D3(BJ)_in_dft": ["Ru(C6H6)(chd)", "Ru(chd)", "C6H6", "Ru(C6H6)", "chd"]}, "checks_against_measurements": ["On 24 measured vertical ionisation energies of transition metals' compounds (d⁰ and d¹⁰ halides and oxides, metallocenes and two carbonyls), ωB97M-V is off by a mean of 0.22 eV (2.3%), which passes the limit of 5% that was set beforehand, as do its trends. It had no case like this one, so this counts as unchecked.", "On 23 measured adiabatic ionisation energies of transition metals' compounds (small oxides, carbonyls, Cp compounds and three monofluorides), ωB97M-V is off by a mean of 0.22 eV (2.9%), which passes the limit of 5% that was set beforehand, as do its trends. It had no case like this one, so this counts as unchecked.", "On 36 measured adiabatic electron affinities of transition metals' compounds (mostly oxides and carbonyls, with only two halides), ωB97M-V is off by a mean of 0.20 eV (9.8%), which passes the limit of 12% that was set beforehand, as do its trends. It had no case like this one, so this counts as unchecked.", "On 14 measured vertical detachment energies (two thirds of them of metal halides' closed-shell anions), ωB97M-V is off by a mean of 0.13 eV (2.7%), but that is too few to judge. It gave no value for 1 more. Its mean signed error is -2.0%, and its largest is 0.22 eV. Its differences between related molecules are 17% off, and 5 of the 5 that are clearly not zero have the right sign. The other methods' mean errors are PBE0-D3(BJ) 11.1% on 14, r²SCAN-D4 15.0% on 14, B2GP-PLYP-D3(BJ) 5.4% on 14, CCSD(T) 1.2% on 14.", "On 16 measured thresholds of dissociative ionisation (of halomethanes, three hydrides and three carbonyls), ωB97M-V is off by a mean of 0.25 eV (2.1%), which passes the limit of 3% that was set beforehand, as do its trends. It had no case like this one, so this counts as unchecked.", "Vertical affinities and the other thresholds have no check of their own."], "check_of_the_search": "120 of these molecules, of up to 25 atoms, were drawn at random and calculated again from other starts, with twice the search. Of 63 main-group ones, 59 kept their ionisation energies and adiabatic affinity within 0.05 eV (about 0.5% of an ionisation energy), and in 1 a value changed by over 0.2 eV or only one search found the ion. Of 57 with a transition metal, 54 kept their ionisation energies and adiabatic affinity within 0.05 eV (about 0.5% of an ionisation energy), and in none a value changed by over 0.2 eV or only one search found the ion.", "check_in_a_second_code": "Psi4 1.11 repeated ωB97M-V's single points for 56 small molecules drawn at random, from its own first guess and with no search for the electronic state. Of 99 adiabatic ionisation energies and affinities, 88 agree within 0.02 eV (about 0.2% of an ionisation energy, or 1% of an affinity), and 9 differ by over 0.1 eV. In 8 of those Psi4's total energies are the higher, as they would be if it stopped in a higher state. The median difference is 0.3 meV. ", "doubts": ["Some of these results are doubtful; see the notes after them."], "ionisation": {"vertical_ionisation_energy": {"eV": {"ωB97M-V": 6.77, "PBE0-D3(BJ)": 6.75, "r²SCAN-D4": 6.78, "B2GP-PLYP-D3(BJ)": 7.13}, "agreement": "They agree on its sign, and span 0.38 eV (6% of ωB97M-V's).", "of_which_eV": {"spin–orbit": -0.01}}, "adiabatic_ionisation_energy": {"eV": {"ωB97M-V": 6.16, "PBE0-D3(BJ)": 6.19, "r²SCAN-D4": 6.22, "B2GP-PLYP-D3(BJ)": 6.54}, "agreement": "They agree on its sign, and span 0.38 eV (6% of ωB97M-V's).", "of_which_eV": {"zero-point": 0.02, "spin–orbit": 0.0}}, "the_ion's_relaxation_from_the_neutral's_structure_in_ωB97M-V_eV": -0.64, "the_orbital_that_is_emptied_in_ωB97M-V": {"percent_on": {"Ru 4d": 49, "C 2p": 43}, "rms_radius_Å": 1.9, "without_that_electron_it_is_a": "doublet"}}, "attachment": {"adiabatic_electron_affinity": {"eV": {"ωB97M-V": -0.65, "PBE0-D3(BJ)": -0.55, "r²SCAN-D4": -0.43, "B2GP-PLYP-D3(BJ)": -0.76}, "agreement": "They agree on its sign, and span 0.33 eV (51% of ωB97M-V's).", "of_which_eV": {"zero-point": 0.16, "spin–orbit": 0.0}}, "anion's_vertical_detachment_energy": {"eV": {"ωB97M-V": 0.19, "PBE0-D3(BJ)": 0.26, "r²SCAN-D4": 0.29, "B2GP-PLYP-D3(BJ)": 0.04}, "agreement": "They leave its sign open, as one is within 0.05 eV of zero, and span 0.25 eV (132% of ωB97M-V's).", "of_which_eV": {"spin–orbit": 0.0}}, "the_extra_electron's_orbital_in_the_relaxed_anion_in_ωB97M-V": {"percent_on": {"C 2p": 74, "Ru 4d": 13, "beyond the free atoms' filled and partly filled shells": 6}, "rms_radius_Å": 2.4, "without_that_electron_it_is_a": "singlet"}, "notes": ["At the neutral's structure, Ru(C6H6)(chd)⁻ isn't bound in these calculations, so no vertical affinity is given.", "In ωB97M-V the anion lies above the neutral and a free electron, so it's at best metastable."]}, "breaking": {"a_threshold_is": "The least energy that an electron has to bring, for two parts at rest in their lowest forms. An ion can appear later than that, since no barrier or rate of breaking is calculated, and attachment happens only at the molecule's resonances, which aren't calculated either. A negative threshold means that the step gives out energy. To break a bond into neutrals or an ion pair, an electron usually has to excite the molecule first, which can take several eV more than the energy given. Only the breaks that are listed were calculated, and another, such as one within a ligand or the loss of H2 or HX, may need less.", "breaks": [{"parts": [{"species": "Ru(chd)", "name": "(1,3-cyclohexadiene)ruthenium", "spins": {"Ru(chd)": "singlet", "Ru(chd)⁺": "doublet", "Ru(chd)⁻": "doublet"}, "in_ωB97M-V_eV": {"adiabatic ionisation energy": 6.06, "adiabatic electron affinity": 0.28}}, {"species": "C6H6", "name": "benzene", "spins": {"C6H6": "singlet", "C6H6⁺": "doublet"}, "in_ωB97M-V_eV": {"adiabatic ionisation energy": 9.08}, "notes": ["No form of C6H6⁻ was found that holds its electron and lies less than 1 eV above C6H6, in ωB97X-D3(BJ) and without zero-point energy."]}], "thresholds": [{"bond dissociation energy at 0 K": "Ru(C6H6)(chd) → Ru(chd) + C6H6", "eV": {"ωB97M-V": 3.03, "PBE0-D3(BJ)": 3.04, "r²SCAN-D4": 3.13, "B2GP-PLYP-D3(BJ)": 3.49}, "agreement": "They agree on its sign, and span 0.46 eV (15% of ωB97M-V's).", "of_which_eV": {"zero-point": -0.09, "spin–orbit": -0.01}}, {"dissociative ionisation": "e⁻ + Ru(C6H6)(chd) → Ru(chd)⁺ + C6H6 + 2 e⁻", "eV": {"ωB97M-V": 9.09, "PBE0-D3(BJ)": 9.07, "r²SCAN-D4": 9.17, "B2GP-PLYP-D3(BJ)": 9.71}, "agreement": "They agree on its sign, and span 0.64 eV (7% of ωB97M-V's).", "of_which_eV": {"zero-point": -0.07, "spin–orbit": -0.01}, "dissociation_energy_of_Ru(C6H6)(chd)⁺_into_these_in_ωB97M-V_eV": 2.93}, {"dissociative ionisation": "e⁻ + Ru(C6H6)(chd) → Ru(chd) + C6H6⁺ + 2 e⁻", "eV": {"ωB97M-V": 12.11, "PBE0-D3(BJ)": 12.09, "r²SCAN-D4": 12.15, "B2GP-PLYP-D3(BJ)": 12.63}, "agreement": "They agree on its sign, and span 0.54 eV (4% of ωB97M-V's).", "of_which_eV": {"zero-point": -0.16, "spin–orbit": -0.01}, "dissociation_energy_of_Ru(C6H6)(chd)⁺_into_these_in_ωB97M-V_eV": 5.95}, {"dissociative attachment": "e⁻ + Ru(C6H6)(chd) → Ru(chd)⁻ + C6H6", "eV": {"ωB97M-V": 2.75, "PBE0-D3(BJ)": 2.63, "r²SCAN-D4": 2.62, "B2GP-PLYP-D3(BJ)": 3.11}, "agreement": "They agree on its sign, and span 0.49 eV (18% of ωB97M-V's).", "of_which_eV": {"zero-point": -0.13, "spin–orbit": -0.01}, "dissociation_energy_of_Ru(C6H6)(chd)⁻_into_these_in_ωB97M-V_eV": 2.1}, {"ion pair": "e⁻ + Ru(C6H6)(chd) → Ru(chd)⁻ + C6H6⁺ + e⁻", "eV": {"ωB97M-V": 11.83, "PBE0-D3(BJ)": 11.68, "r²SCAN-D4": 11.64, "B2GP-PLYP-D3(BJ)": 12.26}, "agreement": "They agree on its sign, and span 0.62 eV (5% of ωB97M-V's).", "of_which_eV": {"zero-point": -0.2, "spin–orbit": -0.01}}]}, {"parts": [{"species": "Ru(C6H6)", "name": "(benzene)ruthenium", "spins": {"Ru(C6H6)": "triplet", "Ru(C6H6)⁺": "doublet", "Ru(C6H6)⁻": "quartet"}, "in_ωB97M-V_eV": {"adiabatic ionisation energy": 6.14, "adiabatic electron affinity": 0.26}}, {"species": "chd", "name": "1,3-cyclohexadiene", "spins": {"chd": "singlet", "chd⁺": "doublet"}, "in_ωB97M-V_eV": {"adiabatic ionisation energy": 7.93}, "notes": ["No form of chd⁻ was found that holds its electron and lies less than 1 eV above chd, in ωB97X-D3(BJ) and without zero-point energy."]}], "thresholds": [{"bond dissociation energy at 0 K": "Ru(C6H6)(chd) → Ru(C6H6) + chd", "eV": {"ωB97M-V": 3.38, "PBE0-D3(BJ)": 3.51, "r²SCAN-D4": 3.68, "B2GP-PLYP-D3(BJ)": 4.02}, "agreement": "They agree on its sign, and span 0.64 eV (19% of ωB97M-V's).", "of_which_eV": {"zero-point": -0.1, "spin–orbit": 0.0}}, {"dissociative ionisation": "e⁻ + Ru(C6H6)(chd) → Ru(C6H6)⁺ + chd + 2 e⁻", "eV": {"ωB97M-V": 9.53, "PBE0-D3(BJ)": 9.78, "r²SCAN-D4": 10.01, "B2GP-PLYP-D3(BJ)": 10.39}, "agreement": "They agree on its sign, and span 0.86 eV (9% of ωB97M-V's).", "of_which_eV": {"zero-point": -0.05, "spin–orbit": -0.02}, "dissociation_energy_of_Ru(C6H6)(chd)⁺_into_these_in_ωB97M-V_eV": 3.37}, {"dissociative ionisation": "e⁻ + Ru(C6H6)(chd) → Ru(C6H6) + chd⁺ + 2 e⁻", "eV": {"ωB97M-V": 11.31, "PBE0-D3(BJ)": 11.31, "r²SCAN-D4": 11.39, "B2GP-PLYP-D3(BJ)": 12.03}, "agreement": "They agree on its sign, and span 0.72 eV (6% of ωB97M-V's).", "of_which_eV": {"zero-point": -0.13, "spin–orbit": 0.0}, "dissociation_energy_of_Ru(C6H6)(chd)⁺_into_these_in_ωB97M-V_eV": 5.15}, {"dissociative attachment": "e⁻ + Ru(C6H6)(chd) → Ru(C6H6)⁻ + chd", "eV": {"ωB97M-V": 3.12, "PBE0-D3(BJ)": 3.06, "r²SCAN-D4": 3.03, "B2GP-PLYP-D3(BJ)": 3.54}, "agreement": "They agree on its sign, and span 0.51 eV (16% of ωB97M-V's).", "of_which_eV": {"zero-point": -0.15, "spin–orbit": 0.0}, "dissociation_energy_of_Ru(C6H6)(chd)⁻_into_these_in_ωB97M-V_eV": 2.47}, {"ion pair": "e⁻ + Ru(C6H6)(chd) → Ru(C6H6)⁻ + chd⁺ + e⁻", "eV": {"ωB97M-V": 11.05, "PBE0-D3(BJ)": 10.87, "r²SCAN-D4": 10.75, "B2GP-PLYP-D3(BJ)": 11.55}, "agreement": "They agree on its sign, and span 0.80 eV (7% of ωB97M-V's).", "of_which_eV": {"zero-point": -0.18, "spin–orbit": 0.0}}]}], "notes": ["In ωB97M-V the lowest dissociative ionisation here is e⁻ + Ru(C6H6)(chd) → Ru(chd)⁺ + C6H6 + 2 e⁻, at 9.09 eV. It's the lowest in the other methods too.", "In ωB97M-V the lowest dissociative attachment here is e⁻ + Ru(C6H6)(chd) → Ru(chd)⁻ + C6H6, at 2.75 eV. It's the lowest in the other methods too."]}, "structures": [{"species": "Ru(C6H6)(chd)", "spin": "singlet", "in_ωB97X-D3(BJ)": {"parts": [{"part": "Ru", "count": 1, "Hirshfeld_charge_e": 0.32}, {"part": "C6H6", "count": 1, "distances_Å": {"Ru–C": [2.192, 2.192, 2.192, 2.197, 2.221, 2.222]}, "Hirshfeld_charge_e": -0.03}, {"part": "chd", "count": 1, "distances_Å": {"Ru–C": [2.115, 2.115, 2.132, 2.132]}, "Hirshfeld_charge_e": -0.29}], "angles_degrees": {"C6H6–Ru–chd": [176]}, "zero_point_energy_eV": 6.258, "atoms_Å": "Ru 0.000 0.000 0.000; C 0.579 -1.921 -0.884; C 1.122 -1.833 0.430; C 0.239 -1.565 1.516; C -1.151 -1.386 1.301; C -1.670 -1.427 -0.025; C -0.809 -1.743 -1.114; H 1.248 -2.072 -1.733; H 2.192 -1.952 0.599; H 0.646 -1.440 2.521; H -1.804 -1.136 2.139; H -2.731 -1.237 -0.203; H -1.199 -1.767 -2.133; C 2.179 1.986 -0.785; C 1.979 2.208 0.722; C 0.609 1.693 1.145; C -0.555 2.009 0.359; C -0.369 1.803 -1.041; C 0.944 1.322 -1.381; H 3.052 1.339 -0.969; H 2.386 2.940 -1.305; H 2.081 3.277 0.986; H 2.751 1.673 1.298; H 0.450 1.656 2.230; H -1.530 2.267 0.781; H -1.194 1.896 -1.753; H 1.067 0.975 -2.414"}}, {"species": "Ru(C6H6)(chd)⁺", "spin": "doublet", "⟨S²⟩_in_ωB97M-V": 0.76, "starts_relaxed": {"by the learned potential": 30, "by DFT": 2}, "in_ωB97X-D3(BJ)": {"parts": [{"part": "Ru", "count": 1, "Hirshfeld_charge_e": 0.41, "Hirshfeld_spin": 0.65}, {"part": "C6H6", "count": 1, "distances_Å": {"Ru–C": [2.234, 2.234, 2.246, 2.246, 2.271, 2.286]}, "Hirshfeld_charge_e": 0.38, "Hirshfeld_spin": 0.1}, {"part": "chd", "count": 1, "distances_Å": {"Ru–C": [2.152, 2.153, 2.162, 2.163]}, "Hirshfeld_charge_e": 0.21, "Hirshfeld_spin": 0.25}], "angles_degrees": {"C6H6–Ru–chd": [163]}, "zero_point_energy_eV": 6.28, "atoms_Å": "Ru 0.000 0.000 0.000; C -0.704 2.053 -0.532; C -0.406 1.392 -1.748; C 0.852 0.765 -1.918; C 1.851 0.890 -0.910; C 1.584 1.626 0.268; C 0.297 2.175 0.475; H -1.697 2.474 -0.366; H -1.177 1.285 -2.514; H 1.062 0.193 -2.823; H 2.819 0.403 -1.043; H 2.345 1.706 1.048; H 0.062 2.681 1.414; C -1.216 -2.576 -0.357; C -2.208 -1.758 0.504; C -1.511 -0.721 1.370; C -0.229 -0.958 1.915; C 0.690 -1.709 1.110; C 0.227 -2.145 -0.151; H -1.282 -3.650 -0.113; H -1.466 -2.495 -1.425; H -2.952 -1.253 -0.130; H -2.783 -2.421 1.173; H -2.160 -0.016 1.898; H 0.117 -0.459 2.824; H 1.740 -1.788 1.404; H 0.963 -2.576 -0.837"}}, {"species": "Ru(C6H6)(chd)⁻", "spin": "doublet", "⟨S²⟩_in_ωB97M-V": 0.76, "starts_relaxed": {"by the learned potential": 26, "by DFT": 3}, "in_ωB97X-D3(BJ)": {"parts": [{"part": "Ru", "count": 1, "Hirshfeld_charge_e": 0.35, "Hirshfeld_spin": 0.15}, {"part": "C6H6", "count": 1, "distances_Å": {"Ru–C": [2.172, 2.185, 2.203, 2.233, 2.261, 2.615]}, "Hirshfeld_charge_e": -0.67, "Hirshfeld_spin": 0.79}, {"part": "chd", "count": 1, "distances_Å": {"Ru–C": [2.093, 2.1, 2.138, 2.139]}, "Hirshfeld_charge_e": -0.68, "Hirshfeld_spin": 0.06}], "angles_degrees": {"C6H6–Ru–chd": [176]}, "zero_point_energy_eV": 6.094, "atoms_Å": "Ru 0.000 0.000 0.000; C 0.495 -1.944 -0.867; C 1.147 -1.908 0.395; C 0.367 -2.014 1.627; C -0.947 -1.386 1.472; C -1.637 -1.410 0.230; C -0.919 -1.752 -0.967; H 1.087 -2.024 -1.785; H 2.236 -2.019 0.420; H 0.892 -1.856 2.575; H -1.502 -1.070 2.363; H -2.692 -1.124 0.170; H -1.416 -1.756 -1.941; C 2.218 2.017 -0.626; C 1.883 2.294 0.853; C 0.527 1.690 1.200; C -0.602 1.977 0.334; C -0.311 1.788 -1.057; C 1.039 1.334 -1.310; H 3.096 1.351 -0.700; H 2.498 2.957 -1.148; H 1.894 3.388 1.053; H 2.653 1.854 1.511; H 0.306 1.664 2.277; H -1.608 2.237 0.685; H -1.081 1.893 -1.830; H 1.245 1.011 -2.342"}}], "notes_on_the_results": {"doubts": ["The double hybrid lies 0.64 eV outside the other functionals' range for e⁻ + Ru(C6H6)(chd) → Ru(C6H6) + chd⁺ + 2 e⁻. Either side may be wrong, as where one determinant describes a species badly.", "Ru(C6H6)(chd)⁻ holds its electron so weakly that more diffuse functions might bind it markedly more."]}, "run_times": ["ωB97X-D3(BJ) relaxations of a neutral species, with its vibrations, and its single points in four functionals and with spin–orbit coupling, and its ions at that structure, its Hartree–Fock orbitals and its dipole in small fields, in PySCF (27 atoms): 1,937 s on 16 vCPUs (Intel Xeon).", "search over the ions' shapes, conformers and spins, with the learned potential OrbMol-v2, 5 runs (12 to 27 atoms): 37 to 292 s each on 4 vCPUs (AMD EPYC).", "ωB97X-D3(BJ) relaxations of a cation, with its vibrations, and its single points in four functionals and with spin–orbit coupling, in PySCF (27 atoms): 2,972 s on 16 vCPUs (AMD EPYC).", "ωB97X-D3(BJ) relaxations of an anion, with its vibrations, and its single points in four functionals and with spin–orbit coupling, in PySCF (27 atoms): 3,927 s on 16 vCPUs (AMD EPYC).", "ωB97X-D3(BJ) relaxations of a neutral species, with its vibrations, and its single points in four functionals and with spin–orbit coupling, and its ions at that structure, its Hartree–Fock orbitals and its dipole in small fields, in PySCF, 2 runs (13 to 15 atoms): 865 to 1,230 s each on 8 vCPUs (AMD EPYC).", "ωB97X-D3(BJ) relaxations of a cation, with its vibrations, and its single points in four functionals and with spin–orbit coupling, in PySCF, 2 runs (13 to 15 atoms): 608 to 905 s each on 8 vCPUs (AMD EPYC).", "ωB97X-D3(BJ) relaxations of an anion, with its vibrations, and its single points in four functionals and with spin–orbit coupling, in PySCF, 2 runs (13 to 15 atoms): 1,069 to 1,108 s each on 8 vCPUs (AMD EPYC, Intel Xeon).", "ωB97X-D3(BJ) relaxations of a neutral species, with its vibrations, and its single points in four functionals and with spin–orbit coupling, and its ions at that structure, its Hartree–Fock orbitals and its dipole in small fields, in PySCF, 2 runs (12 to 14 atoms): 356 to 692 s each on 4 vCPUs (AMD EPYC).", "ωB97X-D3(BJ) relaxations of a cation, with its vibrations, and its single points in four functionals and with spin–orbit coupling, in PySCF, 2 runs (12 to 14 atoms): 268 to 923 s each on 4 vCPUs (AMD EPYC).", "ωB97X-D3(BJ) relaxations of an anion, in PySCF, 2 runs (12 to 14 atoms): 112 to 157 s each on 4 vCPUs (AMD EPYC)."]}